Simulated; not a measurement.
{"formula": "FePd6Au", "space_group": "P4/mmm", "property": "orbital make-up of the electronic states", "method": {"name": "r²SCAN, with Löwdin's projections of the states", "program": "our DFT code", "known_error": "In our tests on 61 crystals, our DFT code and VASP agreed within 0.05 eV on a centre and 1 point on a share nine times in ten, but another choice of orbitals often changes a share by 10 to 60% of itself, and typically moves a centre by 0.1 eV, or by 0.3 for an early metal's d and 0.7 for a metal's p."}, "notes": ["Our DFT code projects the states on free atoms' orbitals, made orthogonal by Löwdin's method, and our own script averages over energy, so counts and shares are approximate.", "A shell's centre is the mean energy of the middle 80% of its filled states, over all its element's atoms, and its marks are the means around their 10% and 90% points. Its count includes its share of the bonds, so a formally empty shell has one too.", "Energies are from the Fermi level, and states are counted down to −12 eV. A shell may have gaps between its marks, so its centre is a mean and needn't be a level. Weight in a distant band can pull a mark far out, and the centre too.", "Densities of states are of both spins, and are converged to about 5%, except beside narrow peaks and in dips. Those at the Fermi level are averaged over about 0.1 eV, so beside a steep edge they take in its tail.", "The rest of the states lies in shells that aren't named, such as most elements' outer s, or in no orbital, as between the atoms. Most metals' empty p shells aren't projected on, so their neighbours' counts and shares take in part of that weight.", "These states are calculated without spin–orbit coupling, which would split Au 5d.", "The remaining notes are on the crystal's structure and ground state.", "r²SCAN puts the magnetic metals Cr, Fe and Co too low in energy beside many of their compounds, so one that has been made can seem unstable, most of all where that element is among its competing phases.", "r²SCAN can give a metal moments that are too large, or that the real one lacks, and can choose the wrong order."], "values": {"filled_shells": {"Fe 3d": {"electrons_per_atom": 6.3, "centre_eV": -3.98, "lower_mark_eV": -5.4, "upper_mark_eV": -1.3}, "Pd 4d": {"electrons_per_atom": 9.3, "centre_eV": -2.65, "lower_mark_eV": -4.9, "upper_mark_eV": -0.8}, "Au 5d": {"electrons_per_atom": 9.7, "centre_eV": -4.12, "lower_mark_eV": -5.5, "upper_mark_eV": -1.4}}, "states_at_the_fermi_level_per_eV_per_atom": 0.77, "mean_states_per_eV_per_atom_in_ranges_from_the_fermi_level": {"−1.5 to 0 eV": 1.52, "−0.3 to 0 eV": 0.94, "0 to 0.3 eV": 0.65, "0 to 1.5 eV": 0.62}, "shares_at_the_fermi_level_percent": {"Pd 4d": 76, "Fe 3d": 7, "Au 5d": 4, "the rest": 14}, "states_at_the_fermi_level_per_eV_per_atom_of_its_element": {"Fe 3d": 0.4, "Pd 4d": 0.78, "Au 5d": 0.22}}, "structure": {"cell": {"a": 3.916, "c": 7.805}, "sites": [["Fe", "1a", 0, 0, 0], ["Pd", "1c", 0.5, 0.5, 0], ["Pd", "1d", 0.5, 0.5, 0.5], ["Pd", "4i", 0, 0.5, 0.2374], ["Au", "1b", 0, 0, 0.5]], "relaxed_in": "r²SCAN", "starting_structure": "a calculated one from the Alexandria database"}, "ground_state": {"method": "r²SCAN", "program": "our DFT code", "energy_above_hull_meV_per_atom": 4, "magnetic_order": "ferromagnetic"}, "notes_on_the_results": {"notes": ["Within 1.5 eV of the Fermi level the density of states, per eV and atom and averaged over about 0.1 eV, is highest (2.22) at −1.40 eV. Within 1.5 eV of the Fermi level it is lowest (0.32) at the upper end of that range."]}, "run_times": {"this_property": ["Our DFT code, r²SCAN single point with density of states (8 atoms, 405 k-points, 2,601-point k-mesh for the density of states, spin-polarised): 34 s on 16 vCPUs (AMD EPYC)."]}}